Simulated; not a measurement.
{"formula": "KNaZnS2", "space_group": "C2/c", "property": "effective masses", "method": {"name": "r²SCAN+rVV10 without spin–orbit coupling or phonons, as the bare bands' conductivity masses, averaged over each edge's carriers at 300 K", "program": "The DFT code and BoltzTraP2 26.3.1", "known_error": "In our tests against HSE06 with spin–orbit coupling, r²SCAN's mean masses were 8% off for the electrons of 12 semiconductors and 13% off for the holes of nine, which were mostly too light."}, "notes": ["A carrier's mass is the harmonic mean over directions.", "The distance to the next band is the least at one k-point, among the states within 0.1 eV of the edge.", "The remaining notes are on the crystal's structure and ground state.", "The gap in r²SCAN+rVV10 is typically 20 to 30% too narrow, by our tests."], "structure": {"cell": {"a": 8.36, "b": 11.111, "c": 6.434, "beta": 126.46}, "sites": [["K", "4e", 0, 0.1231, 0.25], ["Na", "4e", 0, 0.7664, 0.25], ["Zn", "4e", 0, 0.4946, 0.25], ["S", "8f", 0.1883, 0.3923, 0.1469]], "relaxed_in": "r²SCAN+rVV10", "starting_structure": "a calculated one, made by putting other elements into a structure from the Materials Project or the Crystallography Open Database and relaxing it with the learned potential PET-OMat"}, "values": {"electron_mass_mₑ": 0.3, "electron_masses_by_direction_mₑ": {"along [10−1]": 0.28, "along b": 0.3, "at 17° from [101]": 0.32}, "electron_density_of_states_mass_mₑ": 0.29, "effective_density_of_conduction_states_at_300_K_per_cm3": 4e+18, "conduction_bottom_at": "Γ", "distance_to_the_next_conduction_band_eV": 0.98, "hole_mass_mₑ": 1.8, "hole_masses_by_direction_mₑ": {"along b": 1.3, "at 15° from a": 1.7, "at 15° from the normal to the ab plane": 3.5}, "hole_density_of_states_mass_mₑ": 2.1, "effective_density_of_valence_states_at_300_K_per_cm3": 7.9e+19, "valence_top_at": "Γ", "distance_to_the_next_valence_band_eV": 0.02}, "ground_state": {"method": "r²SCAN+rVV10", "program": "dft", "energy_above_hull_meV_per_atom": 31, "magnetic_order": "none"}, "run_times": {"this_property": ["r²SCAN+rVV10 single point with band energies, 5 runs (10 atoms, 36 k-points): from 10 s (bands at 260 k-points) to 18 s (bands at 282 k-points) on 16 vCPUs (Intel Xeon), summing to 64 s.", "BoltzTraP2, band interpolation and Boltzmann transport (10 atoms, 4 bands, 590 irreducible k-points): 6 s on 4 vCPUs (AMD EPYC).", "Together these used 17 vCPU-minutes."]}}